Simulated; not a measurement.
{"subject": "A step of wet etching: the Si–H bond of SiH(SiH₃)₂–H, attacked in water by F⁻, with 6 further water molecules", "context": "The cluster is a free molecule that stands for one site of silicon, with no lattice to hold it. The etchant is met in ammonium fluoride and buffered HF. Clusters and etchants are crossed systematically, so this needn't be a workable etch, and one step's rate isn't a film's etch rate.", "cluster_smiles": "[SiH3][SiH:1]([SiH3])[H:2]", "etchant_smiles": "[F-:3]", "numbered_atoms": "1 is the centre, 2 leaves it, and 3 or an atom like it attacks. Protons on N, O, S and halogens are free to move, so the names are of the starting forms.", "total_charge": -1, "method": {"search": "A learned potential (OrbMol-v2), with a correction for the solvent that we fitted to DFT, searched at random for the complexes, intermediates and saddles, with protons passing directly or by way of the other molecules. It kept only paths on which the named etchant breaks the named bond, though a water may bind the centre too, and which leave the cluster's other bonds whole. So an attack by another of the molecules, on another bond or on a capping group may be faster. Most of that search ran on a quicker network that we taught to copy the potential, which then refined the lowest. All structures are closed shells, so no path by way of radicals, or of the solid's own electrons and holes, was searched.", "structures_and_vibrations": "B3LYP-D4 in PySCF, in a C-PCM continuum of water with SMD's radii (but at least 2 Å for metals), then converged the lowest candidates, followed each saddle downhill to both its ends by relaxations in short steps, and gave the vibrations, by differences of its forces. Its basis is def2-SVP on H to F, and def2-TZVP on heavier atoms without the main groups' f functions, with diffuse functions on N, chalcogens and halogens. Every structure, vibration and energy here is from DFT or beyond. ", "energies": "Final energies are single points by PySCF, in the def2-TZVPD basis with density fitting, in SMD's continuum of water at 25 °C, with SMD18's radii for Br and I and at least 2 Å for each metal. Elements past Kr have def2's scalar-relativistic core potentials, and there is no other relativity, no spin–orbit coupling and no counterpoise correction. The second continuum is C-PCM, with 1.2 times the van der Waals radii (1.32 Å for H, and at least 2.4 Å for metals) and no surface tensions. The values in a vacuum are on the same structures. There most ions with two or more negative charges don't bind their last electrons, which only the basis holds in. CCSD(T) is a composite estimate of its basis limit in a vacuum, with ωB97M-V's solvation energy added: Hartree–Fock in quadruple zeta, MP2's correlation extrapolated from triple and quadruple zeta (both by PySCF), and Psi4's DLPNO-CCSD(T) less its local MP2 in triple zeta, with its normal cut-offs, but for a tight one on pairs and looser ones on triples. The bases are jun-cc-pV(n+d)Z for H, B to F and Al to Cl, cc-pwCVnZ for the d block, and aug-cc-pwCVnZ less its highest diffuse shell for the heavier p block, with core potentials from Cu on. The d block's outer cores and the heavier p block's d shells are correlated, and other cores are frozen. On 14 small reactions of ours, the local approximation was 0.014 eV (0.6% of their mean size) from canonical CCSD(T) on average, and at most 0.04 eV (3%), and bound every complex a little too weakly. ωB97M-V was repeated in def2-QZVPPD, as a check of the basis. Psi4 repeated ωB97M-V as a second code, with PCMSolver's IEF-PCM on the same spheres, in the median of five tilings. It began from PySCF's orbitals in a small basis, and took from PySCF SMD's surface tensions and any core potentials' integrals.", "charges_and_bond_orders": "Charges, Wiberg's bond orders (both in intrinsic atomic orbitals) and frontier levels are ωB97M-V's in SMD. Atoms are numbered by their lines in that point's own structure, and angles are in degrees.", "free_energies": "A free energy adds to each method's energy the zero-point and thermal terms of a rigid rotor and harmonic oscillator, with Grimme's free-rotor entropy for soft modes, at 1 mol/L. Each state is the lowest arrangement that was found for it, with no symmetry number or entropy of conformers, so values are for one bond. Changes of conformer and of hydrogen bonds, the moves of protons away from an intermediate's centre or within the reactants' and products' complexes, and a metal's uptake of water are all taken to be fast.", "barriers_and_rates": "The barrier is the largest rise in free energy along the path, from the separate reactants, their complex, or any intermediate that is reached before that rise's top. B3LYP-D4, with estimated thermal terms, judges which minima off the path are so reached. But where such a minimum seemed deep enough to raise the barrier, and its way in lay within about 30 kJ/mol of that top, ωB97M-V at 25 °C settles it for all methods. Every method's barrier is along the path that is lowest by ωB97M-V, which needn't be its own lowest. Rates are Eyring's, with no tunnelling or recrossing. The continuum is that of pure water at 25 °C at every temperature, which is a rough stand-in for a hot or concentrated bath, and its own entropy is counted in the energy. Bringing molecules together costs a gas's entropy here, so a barrier from the separate reactants probably grows too fast with temperature, by roughly 15 kJ/mol in 100 K, and these rates give no reliable activation energy."}, "known_errors": "These calculations missed their check against measurements, in every method. On 31 measured rates of molecules in water, ωB97M-V's barriers are 13 kJ/mol (17%) off on average, which is over a hundredfold in rate. It orders 49 of 53 clearly different pairs of molecules' rates rightly, but its differences are about as far off as the measured ones are large. Against 19 etch rates of Si, Ge and their compounds, each taken as one site's barrier, it's 27 kJ/mol (30%) off, and orders only 16 of 21 clear pairs rightly, so it doesn't predict selectivities. Its 22 activation energies are 30 kJ/mol (51%) too low on average. No molecule tested an oxidation, fluoride's attack on Si, or any bond of Si or Ge but Si–O, and nothing tested HfO₂, ZrO₂, a low-k film or any III–V compound but AlN. For Si–Si and Si–H bonds, ωB97M-V's barriers are 4 kJ/mol (5%) off on average against five etch rates of silicon, in baths with no oxidant. In our own tests, three new searches in place of the one, with an earlier and less thorough way of following them up, moved 102 barriers by 4 kJ/mol (6%) on average, 13 of them by over 10, and by at most 26. Converging and vibrating the structures again in a triple-zeta basis on every atom moved 21 smaller cases' barriers by 1.2 kJ/mol (1.4%) on average, and by at most 4. The forces leave out the grid's response. Adding it, on a finer grid, moved 34 structures' free energies by 0.3 kJ/mol on average (0.4% of a typical barrier), and by at most 3.", "separate_reactants": {"about": "The zero of every level is the cluster alone at 1 mol/L, and the etchant together with its waters at 1 mol/L, each in the continuum. The etchant's waters are arranged as in a further search, for forms with fewer hydrogen bonds, whose softer vibrations lower the free energy. ", "cluster": {"centre": "Si2", "centre's_charge": 0.2, "centre's_neighbours": [{"atoms": "Si2–H7", "group": "H, which leaves", "length_ang": 1.489, "bond_order": 0.96, "charge": -0.11}, {"atoms": "Si2–Si1", "group": "SiH₃", "length_ang": 2.347, "bond_order": 1.01, "charge": 0.4, "angle_from_the_leaving_atom": 110}, {"atoms": "Si2–Si3", "group": "SiH₃", "length_ang": 2.348, "bond_order": 1.01, "charge": 0.4, "angle_from_the_leaving_atom": 110}, {"atoms": "Si2–H8", "group": "H", "length_ang": 1.489, "bond_order": 0.96, "charge": -0.11, "angle_from_the_leaving_atom": 108}], "highest_filled_eV": -9.796, "lowest_empty_eV": 1.121}, "etchant_with_its_waters": {"molecules": "F⁻ + 6 H₂O", "highest_filled_eV": -11.14, "imaginary_modes_counted_as_real_per_cm": ["4i"]}}, "mechanism": "associative: the centre takes a new group, and the bond breaks afterwards", "lowest_path_found": [{"point": "the reactants' complex", "molecules": "Si₃H₈ + F⁻ + 6 H₂O", "free_energy_at_25_C_kJ_per_mol": {"ωB97M-V": 40.7, "PBE0-D3(BJ)": 36.5, "r²SCAN-D4": 37.8, "LC-ωPBE-D3(BJ)": 40.4, "ωB97M-V in C-PCM": 42.8}, "energy_without_thermal_terms_by_ωB97M-V_kJ_per_mol": -29.3, "centre": "Si2", "centre's_charge": 0.19, "centre's_neighbours": [{"atoms": "Si2–H4", "group": "H, which leaves", "length_ang": 1.488, "bond_order": 0.96, "charge": -0.12}, {"atoms": "Si2–Si1", "group": "SiH₃", "length_ang": 2.348, "bond_order": 1.01, "charge": 0.39, "angle_from_the_leaving_atom": 110}, {"atoms": "Si2–Si3", "group": "SiH₃", "length_ang": 2.347, "bond_order": 1.01, "charge": 0.4, "angle_from_the_leaving_atom": 110}, {"atoms": "Si2–H15", "group": "H", "length_ang": 1.49, "bond_order": 0.96, "charge": -0.11, "angle_from_the_leaving_atom": 108}]}, {"point": "saddle 1", "what": "Between the two ends of its descents, Si2–F5 forms.", "unstable_mode_per_cm": "54i", "that_mode_mostly_changes": ["Si2–F5"], "free_energy_at_25_C_kJ_per_mol": {"ωB97M-V": 72.8, "PBE0-D3(BJ)": 73.5, "r²SCAN-D4": 72.8, "LC-ωPBE-D3(BJ)": 81.9, "ωB97M-V in C-PCM": 65.2}, "energy_without_thermal_terms_by_ωB97M-V_kJ_per_mol": -0.8, "centre": "Si2", "centre's_charge": 0.42, "centre's_neighbours": [{"atoms": "Si2–H4", "group": "H, which leaves", "length_ang": 1.485, "bond_order": 0.92, "charge": -0.15}, {"atoms": "Si2–Si1", "group": "SiH₃", "length_ang": 2.427, "bond_order": 0.88, "charge": 0.23, "angle_from_the_leaving_atom": 95}, {"atoms": "Si2–Si3", "group": "SiH₃", "length_ang": 2.342, "bond_order": 0.98, "charge": 0.35, "angle_from_the_leaving_atom": 120}, {"atoms": "Si2–F5", "group": "F", "length_ang": 2.062, "bond_order": 0.2, "charge": -0.68, "hydrogen_bonds_accepted": 2, "angle_from_the_leaving_atom": 83}, {"atoms": "Si2–H15", "group": "H", "length_ang": 1.487, "bond_order": 0.92, "charge": -0.15, "angle_from_the_leaving_atom": 118}]}, {"point": "intermediate 1", "what": "an adduct", "molecules": "Si₃H₈F⁻ + 6 H₂O", "free_energy_at_25_C_kJ_per_mol": {"ωB97M-V": 69.1, "PBE0-D3(BJ)": 68.6, "r²SCAN-D4": 68.8, "LC-ωPBE-D3(BJ)": 78.6, "ωB97M-V in C-PCM": 62.7}, "energy_without_thermal_terms_by_ωB97M-V_kJ_per_mol": -4.9, "centre": "Si2", "centre's_charge": 0.46, "centre's_neighbours": [{"atoms": "Si2–H4", "group": "H, which leaves", "length_ang": 1.492, "bond_order": 0.91, "charge": -0.17}, {"atoms": "Si2–Si1", "group": "SiH₃", "length_ang": 2.442, "bond_order": 0.86, "charge": 0.21, "angle_from_the_leaving_atom": 93}, {"atoms": "Si2–Si3", "group": "SiH₃", "length_ang": 2.344, "bond_order": 0.98, "charge": 0.34, "angle_from_the_leaving_atom": 119}, {"atoms": "Si2–F5", "group": "F", "length_ang": 1.976, "bond_order": 0.23, "charge": -0.67, "hydrogen_bonds_accepted": 2, "angle_from_the_leaving_atom": 84}, {"atoms": "Si2–H15", "group": "H", "length_ang": 1.489, "bond_order": 0.92, "charge": -0.15, "angle_from_the_leaving_atom": 119}]}, {"point": "saddle 2", "what": "Between the two ends of its descents, Si2–H4 breaks and H30 moves from O11 to H4.", "unstable_mode_per_cm": "424i", "that_mode_mostly_changes": ["O11–H30", "Si2–H4"], "free_energy_at_25_C_kJ_per_mol": {"ωB97M-V": 126.2, "PBE0-D3(BJ)": 118.2, "r²SCAN-D4": 108.5, "LC-ωPBE-D3(BJ)": 131.1, "ωB97M-V in C-PCM": 116.0}, "energy_without_thermal_terms_by_ωB97M-V_kJ_per_mol": 55.0, "centre": "Si2", "centre's_charge": 0.64, "centre's_neighbours": [{"atoms": "Si2–H4", "group": "H₂, which leaves", "length_ang": 2.095, "bond_order": 0.17, "charge": -0.23}, {"atoms": "Si2–Si1", "group": "SiH₃", "length_ang": 2.343, "bond_order": 0.97, "charge": 0.38, "angle_from_the_leaving_atom": 75}, {"atoms": "Si2–Si3", "group": "SiH₃", "length_ang": 2.342, "bond_order": 0.97, "charge": 0.37, "angle_from_the_leaving_atom": 75}, {"atoms": "Si2–F5", "group": "F", "length_ang": 1.695, "bond_order": 0.5, "charge": -0.61, "hydrogen_bonds_accepted": 1, "angle_from_the_leaving_atom": 179}, {"atoms": "Si2–H15", "group": "H", "length_ang": 1.471, "bond_order": 0.92, "charge": -0.15, "angle_from_the_leaving_atom": 82}], "other_changing_bonds": [{"atoms": "H4–H30", "length_ang": 0.912, "bond_order": 0.6}, {"atoms": "O11–H30", "length_ang": 1.418, "bond_order": 0.27}]}, {"point": "the products' complex", "molecules": "Si₃H₈OF⁻ + H₂ + 5 H₂O", "free_energy_at_25_C_kJ_per_mol": {"ωB97M-V": 3.0, "PBE0-D3(BJ)": 16.8, "r²SCAN-D4": 5.2, "LC-ωPBE-D3(BJ)": 10.8, "ωB97M-V in C-PCM": -5.3}, "energy_without_thermal_terms_by_ωB97M-V_kJ_per_mol": -50.7, "centre": "Si2", "centre's_charge": 0.69, "centre's_neighbours": [{"atoms": "Si2–H4", "group": "H₂, which leaves", "length_ang": 3.562, "bond_order": 0, "charge": 0.0}, {"atoms": "Si2–Si1", "group": "SiH₃", "length_ang": 2.34, "bond_order": 0.96, "charge": 0.37}, {"atoms": "Si2–Si3", "group": "SiH₃", "length_ang": 2.346, "bond_order": 0.96, "charge": 0.34}, {"atoms": "Si2–F5", "group": "F", "length_ang": 2.295, "bond_order": 0.16, "charge": -0.67, "hydrogen_bonds_accepted": 2}, {"atoms": "Si2–O10", "group": "OH", "length_ang": 1.733, "bond_order": 0.62, "charge": -0.91, "hydrogen_bonds_accepted": 1}, {"atoms": "Si2–H15", "group": "H", "length_ang": 1.478, "bond_order": 0.92, "charge": -0.14}]}], "barrier": {"at_25_C_kJ_per_mol": {"ωB97M-V": 126.2, "PBE0-D3(BJ)": 118.2, "r²SCAN-D4": 108.5, "LC-ωPBE-D3(BJ)": 131.1, "ωB97M-V in C-PCM": 116.0}, "range_over_the_methods_kJ_per_mol": 22.6, "that_range_as_percent_of_ωB97M-V's_barrier": 18, "by_ωB97M-V_it_runs": "from the separate reactants to saddle 2", "its_parts_by_ωB97M-V_kJ_per_mol": {"energy_in_a_vacuum": -15.7, "the_continuum": 70.6, "zero_point_energy": 5.9, "thermal_enthalpy": -7.3, "minus_T_times_entropy": 72.6}, "the_same_rise_by_the_structures'_B3LYP-D4_kJ_per_mol": 133.3, "the_same_rise_in_repeats_kJ_per_mol": {"ωB97M-V/def2-QZVPPD": 129.0, "ωB97M-V by Psi4": 125.5}}, "rates": [{"celsius": 25, "barrier_by_ωB97M-V_kJ_per_mol": 126.2, "log10_of_the_rate_per_second_with_1_mol_per_L_of_etchant": {"ωB97M-V": -9.3, "PBE0-D3(BJ)": -7.9, "r²SCAN-D4": -6.2, "LC-ωPBE-D3(BJ)": -10.2, "ωB97M-V in C-PCM": -7.5}, "log10_of_the_dilute_rate_constant_from_the_separate_reactants_by_ωB97M-V_L_per_mol_s": -9.3}, {"celsius": 80, "barrier_by_ωB97M-V_kJ_per_mol": 138.8, "log10_of_the_rate_per_second_with_1_mol_per_L_of_etchant": {"ωB97M-V": -7.7, "PBE0-D3(BJ)": -6.5, "r²SCAN-D4": -5.0, "LC-ωPBE-D3(BJ)": -8.4, "ωB97M-V in C-PCM": -6.2}}], "another_path": {"mechanism": "direct: no adduct of the new group was found to lie on the path", "points": ["the reactants' complex", {"point": "saddle 3", "what": "Between the two ends of its descents, Si2–F5 forms, Si2–H4 breaks and H19 moves from O6 to H4.", "unstable_mode_per_cm": "248i", "that_mode_mostly_changes": ["O6–H19", "Si2–H4"], "free_energy_at_25_C_kJ_per_mol": {"ωB97M-V": 134.8, "PBE0-D3(BJ)": 130.5, "r²SCAN-D4": 124.5, "LC-ωPBE-D3(BJ)": 137.1, "ωB97M-V in C-PCM": 134.7}, "energy_without_thermal_terms_by_ωB97M-V_kJ_per_mol": 81.8, "centre": "Si2", "centre's_charge": 0.62, "centre's_neighbours": [{"atoms": "Si2–H4", "group": "H₂, which leaves", "length_ang": 2.157, "bond_order": 0.13, "charge": -0.18}, {"atoms": "Si2–Si1", "group": "SiH₃", "length_ang": 2.346, "bond_order": 0.98, "charge": 0.38, "angle_from_the_leaving_atom": 75}, {"atoms": "Si2–Si3", "group": "SiH₃", "length_ang": 2.347, "bond_order": 0.97, "charge": 0.39, "angle_from_the_leaving_atom": 74}, {"atoms": "Si2–F5", "group": "F", "length_ang": 1.704, "bond_order": 0.5, "charge": -0.58, "hydrogen_bonds_accepted": 2, "angle_from_the_leaving_atom": 176}, {"atoms": "Si2–H15", "group": "H", "length_ang": 1.477, "bond_order": 0.93, "charge": -0.13, "angle_from_the_leaving_atom": 84}], "other_changing_bonds": [{"atoms": "H4–H19", "length_ang": 0.886, "bond_order": 0.67}, {"atoms": "O6–H19", "length_ang": 1.525, "bond_order": 0.21}], "other_imaginary_modes_counted_as_real_per_cm": ["12i"]}, "the products' complex"], "barrier_at_25_C_kJ_per_mol": {"ωB97M-V": 134.8, "PBE0-D3(BJ)": 130.5, "r²SCAN-D4": 124.5, "LC-ωPBE-D3(BJ)": 137.1, "ωB97M-V in C-PCM": 134.7}}, "net_reaction": {"about": "That bond's reaction with the neutral reagent, between separate molecules in the continuum with no explicit water, each at 1 mol/L but for water, which is pure. Against eight measured equilibria, ωB97M-V's net reactions are 28 kJ/mol (109%) too favourable for the four in which HF replaces a borate's OH, and 6 (47%) off on average for the rest. Against the NBS tables (Wagman et al., J. Phys. Chem. Ref. Data 11, Suppl. 2, 1982), ωB97M-V in SMD hydrates a lone HF 14 kJ/mol (43%) too weakly, and a water 4 kJ/mol (16%) too strongly, which by itself makes the side with HF too high.", "smiles": "F + [SiH3][SiH2][SiH3] >> F[SiH]([SiH3])[SiH3] + [H][H]", "free_energy_at_25_C_kJ_per_mol": {"ωB97M-V": -73.3, "PBE0-D3(BJ)": -63.7, "r²SCAN-D4": -78.0, "LC-ωPBE-D3(BJ)": -67.9, "CCSD(T)": -70.8, "ωB97M-V in C-PCM": -77.9}, "energy_without_thermal_terms_by_ωB97M-V_kJ_per_mol": -69.1}, "starts_in_the_search": 9845, "series": ["Si–H, with H or SiH₃ on the centre, in which what changes is the number of SiH₃ groups on the centre", "MH–H with two M′H₃ groups, in which what changes is the elements M and M′", "SiH(SiH₃)₂–H with each etchant"], "structures_ang": {"the separate cluster": ["Si 0.111 -1.782 0.814", "Si -0.860 0.305 0.353", "Si 0.521 1.559 -1.073", "H 0.327 -2.533 -0.451", "H 1.427 -1.596 1.481", "H -0.759 -2.597 1.703", "H -2.189 0.105 -0.289", "H -1.071 1.049 1.626", "H -0.070 2.893 -1.359", "H 0.709 0.839 -2.360", "H 1.854 1.757 -0.445"], "the reactants' complex": ["Si 0.087 0.526 -2.682", "Si -1.668 1.638 -1.590", "Si -0.860 3.429 -0.307", "H -2.419 0.685 -0.728", "F -0.391 -0.325 1.749", "O -1.059 -2.081 -0.048", "O -2.382 1.247 2.385", "O 1.257 -3.087 -1.065", "O 1.986 0.565 1.138", "O 2.920 -2.061 0.930", "O 0.933 -2.319 2.980", "H 1.151 0.148 -1.717", "H 0.683 1.424 -3.707", "H -0.395 -0.707 -3.360", "H -2.614 2.163 -2.615", "H -1.969 4.141 0.381", "H 0.110 2.954 0.711", "H -0.166 4.397 -1.199", "H -1.732 -1.696 -0.628", "H -0.837 -1.369 0.614", "H -1.629 0.651 2.129", "H -2.970 1.241 1.615", "H 1.442 -2.680 -1.925", "H 0.392 -2.697 -0.776", "H 1.051 0.288 1.340", "H 1.936 1.016 0.283", "H 2.683 -1.105 0.941", "H 2.387 -2.433 0.191", "H 1.686 -2.362 2.352", "H 0.384 -1.590 2.608"], "saddle 1": ["Si 2.837 0.805 2.815", "Si 0.847 -0.270 1.935", "Si -0.280 1.745 1.541", "H 1.549 -0.952 0.818", "F -0.792 -1.255 1.164", "O -2.795 -2.741 -1.934", "O 2.621 1.119 -1.326", "O 0.443 -0.143 -2.572", "O -2.993 -0.562 -0.171", "O -0.198 -2.434 -1.173", "O -1.931 1.165 -1.999", "H 3.994 -0.128 3.027", "H 3.395 1.887 1.937", "H 2.647 1.472 4.145", "H 0.542 -1.054 3.161", "H -1.751 1.666 1.341", "H -0.039 2.690 2.670", "H 0.300 2.391 0.327", "H -1.829 -2.724 -1.702", "H -3.118 -3.596 -1.612", "H 3.156 1.618 -1.963", "H 2.322 1.786 -0.688", "H 1.185 0.323 -2.127", "H -0.364 0.387 -2.366", "H -3.082 -1.342 -0.763", "H -2.205 -0.779 0.385", "H -0.372 -2.055 -0.278", "H 0.084 -1.648 -1.703", "H -2.342 0.592 -1.300", "H -1.832 2.036 -1.587"], "intermediate 1": ["Si 2.798 0.834 2.916", "Si 0.835 -0.222 1.917", "Si -0.205 1.836 1.492", "H 1.635 -0.875 0.840", "F -0.693 -1.155 1.082", "O -2.814 -2.684 -1.931", "O 2.613 0.883 -1.380", "O 0.383 -0.117 -2.768", "O -2.952 -0.471 -0.215", "O -0.183 -2.373 -1.283", "O -1.917 1.256 -2.063", "H 3.921 -0.120 3.210", "H 3.441 1.892 2.065", "H 2.552 1.523 4.227", "H 0.494 -1.002 3.137", "H -1.665 1.808 1.206", "H -0.004 2.761 2.645", "H 0.460 2.476 0.319", "H -1.839 -2.671 -1.737", "H -3.132 -3.527 -1.576", "H 2.693 0.246 -0.651", "H 2.367 1.713 -0.942", "H 1.147 0.285 -2.298", "H -0.398 0.432 -2.517", "H -3.053 -1.262 -0.791", "H -2.157 -0.679 0.329", "H -0.313 -1.978 -0.391", "H 0.058 -1.598 -1.849", "H -2.317 0.680 -1.360", "H -1.758 2.108 -1.631"], "saddle 2": ["Si -0.158 -1.266 3.126", "Si 0.222 -1.329 0.815", "Si 2.375 -1.913 0.105", "H 1.450 0.212 1.526", "F -0.764 -2.595 0.266", "O 0.365 -0.926 -3.051", "O -2.211 1.325 -1.512", "O -1.733 2.282 1.076", "O 0.520 1.687 -2.035", "O -2.243 -1.400 -1.975", "O 0.839 2.210 0.496", "H 1.121 -1.398 3.872", "H -0.788 0.029 3.503", "H -1.065 -2.359 3.578", "H -0.393 -0.213 0.079", "H 2.385 -3.195 -0.655", "H 3.268 -2.078 1.284", "H 2.950 -0.857 -0.769", "H -0.532 -1.170 -2.738", "H -1.291 1.487 -1.823", "H -1.961 -1.866 -1.169", "H -2.173 1.610 -0.569", "H -1.862 1.634 1.784", "H -0.737 2.298 0.918", "H 0.822 2.424 -2.584", "H 0.724 1.944 -1.073", "H -2.298 -0.446 -1.719", "H 0.496 -0.020 -2.697", "H 1.450 2.890 0.815", "H 1.223 0.998 1.124"], "the products' complex": ["Si 0.496 -1.611 -2.793", "Si -0.172 -1.336 -0.567", "Si 1.331 -0.081 0.726", "H 2.810 -3.262 -0.851", "F -0.400 0.765 -1.463", "O -2.310 0.234 2.494", "O -1.149 -2.315 2.771", "O -2.074 1.831 0.285", "O -0.340 4.031 0.662", "O -0.161 -2.904 0.168", "O 0.931 2.983 -1.536", "H 0.904 -3.014 -3.102", "H 1.666 -0.747 -3.110", "H -0.595 -1.265 -3.746", "H -1.613 -1.077 -0.366", "H 2.385 0.529 -0.130", "H 2.035 -0.931 1.731", "H 0.674 1.020 1.478", "H -3.267 0.158 2.626", "H -2.210 0.798 1.682", "H -1.547 -1.428 2.621", "H -0.813 -2.598 1.895", "H -1.498 1.393 -0.393", "H -1.564 2.637 0.522", "H 0.207 3.870 1.446", "H 0.204 3.705 -0.099", "H 3.023 -2.920 -0.204", "H 0.703 -3.343 0.205", "H 1.870 2.783 -1.409", "H 0.474 2.095 -1.543"], "saddle 3": ["Si 0.981 -0.450 2.012", "Si 0.031 -0.870 -0.091", "Si 1.139 -2.430 -1.451", "H 1.963 -0.014 -0.525", "F -1.443 -1.645 0.273", "O 1.650 2.247 -1.299", "O -1.205 -3.898 2.026", "O -3.580 0.154 0.690", "O -0.082 3.337 0.304", "O -1.809 1.958 1.982", "O 0.978 1.314 -3.672", "H 1.326 0.983 2.177", "H 0.057 -0.852 3.109", "H 2.226 -1.253 2.143", "H -0.474 0.317 -0.811", "H 1.404 -1.845 -2.793", "H 2.436 -2.814 -0.837", "H 0.322 -3.661 -1.632", "H 1.843 0.821 -0.795", "H 2.534 2.641 -1.253", "H -0.859 -3.483 2.831", "H -1.382 -3.149 1.430", "H -3.890 0.464 -0.174", "H -2.964 -0.573 0.484", "H -0.565 3.982 -0.232", "H 0.607 2.927 -0.326", "H -2.403 1.373 1.469", "H -1.207 2.379 1.326", "H 1.105 0.357 -3.591", "H 1.259 1.683 -2.775"]}, "run_times": ["search by a learned potential (OrbMol-v2) plus a model of solvation (30 atoms): 620 s on 32 vCPUs (AMD EPYC).", "convergence of saddles, with the descents to their ends, by B3LYP-D4 in C-PCM water, in PySCF, 3 runs (30 atoms): 533 to 1,800 s each on 8 vCPUs (AMD EPYC, Intel Xeon).", "relaxation of the lowest candidates by B3LYP-D4 in C-PCM water, in PySCF, 3 runs (30 atoms): 389 to 974 s each on 8 vCPUs (AMD EPYC, Intel Xeon).", "vibrations by B3LYP-D4 in C-PCM water, in PySCF, 6 runs (30 atoms): 557 to 839 s each on 32 vCPUs (AMD EPYC, Intel Xeon).", "def2-TZVPD single points in PySCF, in four functionals in SMD water, and in ωB97M-V also in C-PCM and a vacuum, 12 runs (2 to 30 atoms): 5 to 1,398 s each on 4 vCPUs (AMD EPYC, Intel Xeon).", "search by a learned potential (OrbMol-v2) plus a model of solvation, 3 runs (11 to 19 atoms): 21 to 645 s each on 16 vCPUs (AMD EPYC).", "relaxation of the lowest candidates by B3LYP-D4 in C-PCM water, in PySCF, 5 runs (2 to 19 atoms): 12 to 289 s each on 4 vCPUs (AMD EPYC).", "vibrations by B3LYP-D4 in C-PCM water, in PySCF, 4 runs (2 to 11 atoms): 4 to 182 s each on 4 vCPUs (AMD EPYC).", "vibrations by B3LYP-D4 in C-PCM water, in PySCF (19 atoms): 385 s on 16 vCPUs (AMD EPYC).", "search by a learned potential (OrbMol-v2) plus a model of solvation, 2 runs (2 atoms): 11 to 13 s each on 4 vCPUs (AMD EPYC).", "ωB97M-V/def2-QZVPPD single point in SMD water, in PySCF, 6 runs (30 atoms): 253 to 349 s each on 16 vCPUs (AMD EPYC, Intel Xeon).", "ωB97M-V/def2-QZVPPD single point in SMD water, in PySCF, 2 runs (11 to 19 atoms): 40 to 249 s each on 4 vCPUs (AMD EPYC)."]}